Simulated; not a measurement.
{"formula": "ErZnGa", "space_group": "P6_3mc", "property": "orbital make-up of the electronic states", "method": {"name": "r²SCAN, with Löwdin's projections of the states", "program": "our DFT code", "known_error": "In our tests on 61 crystals, our DFT code and VASP agreed within 0.05 eV on a centre and 1 point on a share nine times in ten, but another choice of orbitals often changes a share by 10 to 60% of itself, and typically moves a centre by 0.1 eV, or by 0.3 for an early metal's d and 0.7 for a metal's p."}, "notes": ["Our DFT code projects the states on free atoms' orbitals, made orthogonal by Löwdin's method, and our own script averages over energy, so counts and shares are approximate.", "A shell's centre is the mean energy of the middle 80% of its filled states, over all its element's atoms, and its marks are the means around their 10% and 90% points. Its count includes its share of the bonds, so a formally empty shell has one too.", "In our tests against measurement (in arXiv:1505.05245 and arXiv:2007.11150), r²SCAN put the d states of Zn and Cd 1.6 to 3.2 eV too high.", "Energies are from the Fermi level, and states are counted down to −17 eV. A shell may have gaps between its marks, so its centre is a mean and needn't be a level. Weight in a distant band can pull a mark far out, and the centre too.", "Densities of states are of both spins, and are converged to about 5%, except beside narrow peaks and in dips. Those at the Fermi level are averaged over about 0.1 eV, so beside a steep edge they take in its tail.", "The rest of the states lies in shells that aren't named, such as most elements' outer s, or in no orbital, as between the atoms. Most metals' empty p shells aren't projected on, so their neighbours' counts and shares take in part of that weight.", "The d shell of Er is wide enough to take in part of the neighbours' states, so its weight in the filled states and at the Fermi level can be too high.", "The remaining notes are on the crystal's structure and ground state.", "Er is calculated as trivalent, with its 4f electrons held in the core, so their moment and levels are left out. Its PAW file is pslibrary's, regenerated with an added f projector that was set by agreement with VASP."], "caution": "The crystal's structure or ground state is in some doubt; see the notes after the results.", "structure": {"cell": {"a": 4.351, "c": 7.054}, "sites": [["Er", "2a", 0, 0, 0], ["Zn", "2b", "1/3", "2/3", 0.2098], ["Ga", "2b", "1/3", "2/3", 0.7845]], "relaxed_in": "r²SCAN", "starting_structure": "a calculated one from the Materials Project"}, "values": {"filled_shells": {"Er 5d": {"electrons_per_atom": 2.4, "centre_eV": -2.49, "lower_mark_eV": -6.8, "upper_mark_eV": -0.6}, "Zn 3d": {"electrons_per_atom": 9.9, "centre_eV": -7.54, "lower_mark_eV": -7.8, "upper_mark_eV": -7.3}, "Ga 4s": {"electrons_per_atom": 1.2, "centre_eV": -6.75, "lower_mark_eV": -8.6, "upper_mark_eV": -3.3}, "Ga 4p": {"electrons_per_atom": 2.9, "centre_eV": -2.34, "lower_mark_eV": -5.9, "upper_mark_eV": -0.8}}, "states_at_the_fermi_level_per_eV_per_atom": 0.12, "mean_states_per_eV_per_atom_in_ranges_from_the_fermi_level": {"−1.5 to 0 eV": 0.53, "−0.3 to 0 eV": 0.13, "0 to 0.3 eV": 0.15, "0 to 1.5 eV": 0.35}, "shares_at_the_fermi_level_percent": {"Er 5d": 61, "Ga 4p": 26, "Zn 3d": 2, "Ga 4s": 1, "the rest": 11}, "states_at_the_fermi_level_per_eV_per_atom_of_its_element": {"Er 5d": 0.22, "Zn 3d": 0.007, "Ga 4s": 0.002, "Ga 4p": 0.092}}, "ground_state": {"method": "r²SCAN", "program": "our DFT code", "energy_above_hull_meV_per_atom": 0, "magnetic_order_without_4f_moments": "none"}, "notes_on_the_results": {"notes": ["Within 1.5 eV of the Fermi level the density of states, per eV and atom and averaged over about 0.1 eV, is highest (0.86) at −1.20 eV. It stays above half of that from −2.23 to −0.68 eV, which reaches beyond those 1.5 eV. Within 1.5 eV of the Fermi level it is lowest (0.12) at −0.05 eV.", "The remaining notes are on the crystal's structure and ground state.", "Learned potentials relaxed some other structures of this formula and put them higher, and DFT didn't calculate them, so one may still be lower."]}, "run_times": {"this_property": ["Our DFT code, r²SCAN single point with density of states (6 atoms, 500 k-points, 2,890-point k-mesh for the density of states): 39 s on 4 vCPUs (AMD EPYC)."]}}